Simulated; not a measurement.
{"formula": "La2Pd9In", "space_group": "Cmmm", "property": "optical response and colour of a metal", "method": {"name": "r²SCAN", "program": "dft", "known_error": "In our tests on 21 metals, its reflectance near 633 nm missed the measured one by 4 percentage points in the median, but by 19 to 28 in copper, TiN and AuAl₂, and in an earlier test by 38 in VN."}, "notes": ["The spectrum is that of independent particles, without local fields or spin–orbit coupling. The free electrons' damping isn't calculated, but taken as 0.1 eV. The transitions between bands are smeared by 0.1 eV, and their lifetimes, which would smooth peaks and dips, are left out.", "A reflectance is a flat surface's at normal incidence, and the colour is that of its mirror reflection in daylight. They and ε are means over polarisations. The film is free-standing and has that mean ε, and the sunlight is AM1.5G. The sphere is far smaller than the wavelength, and a value for a range is a mean over photon energy.", "r²SCAN misplaces the f levels of La, so the transitions from or to them are unreliable.", "The lowest plasmon is taken as the first energy at which ε₁ rises through zero with an ε₂ under 2, or under 5 if that zero is sharp. The strongest peak of energy loss can lie far higher. Over 8 eV ε₁ often grazes zero, so the plasmon can be many eV wide, and another zero could have counted. Its energy hasn't been tested against measurement."], "values": {"unscreened_plasma_energy_of_free_electrons_eV": 3.64, "least_unscreened_plasma_energy_over_polarisations_eV": 3.21, "polarisation_of_plasmon_and_onset": "along b", "lowest_plasmon_eV": 9.35, "interband_onset_eV": null, "reflectance_percent": {"450 nm": 56, "550 nm": 59, "633 nm": 62, "650 nm": 62}, "permittivity_at_633_nm": {"ε1": -4.7, "ε2": 23}, "interband_ε2": {"0.5 eV": 43, "0.75 eV": 35, "1 eV": 38, "1.25 eV": 35, "1.5 eV": 29, "2 eV": 22, "3 eV": 12, "5 eV": 6.5}, "plasmonic_quality_−ε1/ε2_at_633_nm": 0.21, "colour_CIELAB": {"L*": 81, "a*": 2, "b*": 3, "C*": 3}, "sunlight_absorbed_by_an_opaque_piece_percent": 40, "daylight_through_a_10_nm_film_percent": 23, "width_of_hyperbolic_range_eV": 0.0, "absorption_of_a_small_sphere_in_water_um2_per_um3": {"400 to 700 nm": 17, "700 to 1350 nm": 4.3}, "mean_interband_ε2_from_800_to_2500_nm": 35}, "structure": {"cell": {"a": 5.428, "b": 9.217, "c": 9.081}, "sites": [["La", "4k", 0, 0, 0.2256], ["Pd", "2b", 0.5, 0, 0], ["Pd", "4e", 0.25, 0.25, 0], ["Pd", "4f", 0.25, 0.25, 0.5], ["Pd", "8n", 0, 0.3327, 0.2498], ["In", "2c", 0.5, 0, 0.5]], "relaxed_in": "r²SCAN", "starting_structure": "a guess, made by putting other elements into a known structure and scaling its cell"}, "ground_state": {"method": "r²SCAN", "program": "dft", "energy_above_hull_meV_per_atom": 19, "magnetic_order": "none"}, "notes_on_the_results": {"notes": ["The free electrons' plasma energy is 3.64 eV (3.6 along a, 4.1 along b and 3.2 along c). The plasmon is given for light polarised along b, where the crystal conducts best. That polarisation's ε₁ first rises through zero at 0.86 eV, but with an ε₂ of 23 that is too damped to count as a plasmon. The lowest zero that is sharp, or has little loss, is the plasmon at 9.35 eV. By axis, the lowest plasmons are: none under 8 eV (a zero at 0.80 eV is too damped) along a, none under 8 eV (a zero at 0.86 eV is too damped) along b and 7.98 eV (a zero at 0.50 eV is too damped) along c.", "For light polarised along b, the ε₂ of the transitions between bands is already over 1 at 0.3 eV, the lowest energy that is looked at, so no onset is given. A clear window, in which it stays under 1 just above the plasmon, is looked for only where the plasmon lies under 5 eV.", "At 633 nm, by axis, ε is −2.0 + 24i along a, 2.7 + 26i along b and −15 + 20i along c. Depending on the polarisation, it reflects 58% along a, 56% along b and 71% along c, a contrast of 15 points.", "The absorption of a small sphere of it in water has no strong, clear peak between 0.5 and 5 eV, but rises to 79 μm² per μm³ by 5 eV. The sphere's plasmon needs ε₁ near −3.5 and a small ε₂.", "From 1.13 eV to 2.11 eV, ε₁ is negative for one polarisation and positive for another, and that is the widest of several such stretches. But to count as hyperbolic it has to be larger in size than ε₂ in both, and no such range is 0.05 eV wide. Within that stretch it comes nearest at 1.52 eV, where ε is 4.5 + 26i along a, 8.9 + 24i along b and −18 + 37i along c."]}, "run_times": {"this_property": ["r²SCAN single point with independent-particle optics (12 atoms, 256 k-points, 235 bands, k·p interpolation between the k-points): 4.6 min on 4 vCPUs (AMD EPYC)."]}}